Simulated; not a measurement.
{"formula": "C10H8F3LiN4O", "space_group": "P-1", "property": "band gap under pressure", "method": {"name": "r²SCAN+rVV10, from cells of slightly less and more volume with the shape and atoms relaxed, at 0 K", "program": "dft", "known_error": "In our tests of r²SCAN on nine mostly stiff crystals without moments, the gap's dE/d ln V was on average 1.0 eV from the measured one and its dE/dP 7 meV per GPa, though a soft crystal's error per GPa can be many times that."}, "notes": ["Its molecules, chains or layers are only weakly bound to one another, so the modulus, and any slope per GPa, is rough.", "The remaining notes are on the crystal's structure and ground state.", "The gap in r²SCAN+rVV10 is typically 20 to 30% too narrow, by our tests."], "structure": {"cell": {"a": 7.833, "b": 8.557, "c": 8.535, "alpha": 73.66, "beta": 86.89, "gamma": 88.79}, "sites": [["Li", "2i", 0.2482, 0.2399, 0.3362], ["C", "2i", 0.0678, 0.2692, 0.8758], ["C", "2i", 0.1114, 0.8282, 0.4721], ["C", "2i", 0.1565, 0.1736, 0.0284], ["C", "2i", 0.1489, 0.4403, 0.8331], ["C", "2i", 0.2747, 0.861, 0.3947], ["C", "2i", 0.2663, 0.4304, 0.9735], ["C", "2i", 0.3585, 0.587, 0.3575], ["C", "2i", 0.3878, 0.7514, 0.3459], ["C", "2i", 0.3772, 0.8835, 0.7919], ["C", "2i", 0.5011, 0.9818, 0.2853], ["O", "2i", 0.206, 0.2945, 0.1049], ["N", "2i", 0.0227, 0.2018, 0.4644], ["N", "2i", 0.3295, 0.4531, 0.3652], ["N", "2i", 0.3499, 0.0095, 0.355], ["N", "2i", 0.4674, 0.1692, 0.7235], ["H", "2i", 0.0699, 0.7245, 0.0981], ["H", "2i", 0.075, 0.0862, 0.1168], ["H", "2i", 0.0514, 0.5346, 0.8262], ["H", "2i", 0.0898, 0.2126, 0.7771], ["H", "2i", 0.222, 0.4683, 0.7163], ["H", "2i", 0.2715, 0.1125, -0.004], ["H", "2i", 0.2612, 0.5369, 0.0197], ["H", "2i", 0.3992, 0.4074, 0.9389], ["F", "2i", 0.2143, 0.9265, 0.7599], ["F", "2i", 0.3841, 0.8364, 0.9568], ["F", "2i", 0.4133, 0.7507, 0.7412]], "relaxed_in": "r²SCAN+rVV10", "starting_structure": "a measured one from the Crystallography Open Database"}, "values": {"gap_slope_with_pressure_meV_per_GPa": -104, "gap_slope_with_log_volume_eV": 1.39, "least_direct_gap_slope_with_log_volume_eV": 1.18, "hydrostatic_bulk_modulus_GPa": 13.4}, "ground_state": {"method": "r²SCAN+rVV10", "program": "dft", "energy_above_hull_meV_per_atom": 362, "band_gap_eV": 3.66, "magnetic_order": "none"}, "notes_on_the_results": {"notes": ["With 2% less and more volume (steps of 0.02 in ln V), and the shape and atoms relaxed, the pressure changes by +0.29 and −0.25 GPa, which is a bulk modulus of 13.4 GPa. Each 1% of volume changes a by 0.65%, b by 0.09% and c by 0.21%, and the angles too.", "The r²SCAN+rVV10 gap changes by −28 meV when squeezed and by +28 meV when stretched, so dE/d ln V is 1.39 eV and dE/dP is −103.6 meV per GPa.", "The least direct gap changes by −24 meV when squeezed and by +23 meV when stretched, so its dE/d ln V is 1.18 eV and its dE/dP is −87.8 meV per GPa."]}, "run_times": {"this_property": ["r²SCAN+rVV10 relaxation in a fixed cell, 11 runs (54 atoms, 80 k-points): from 29 s (1 step) to 91 s (10 steps) on 16 vCPUs (AMD EPYC), summing to 13 min.", "r²SCAN+rVV10 single point with band energies, 3 runs (54 atoms, 3×3×3 k-mesh, bands at 57 k-points): 19 to 23 s each on 16 vCPUs (AMD EPYC), summing to 62 s.", "Together these used 3.6 vCPU-hours."]}}